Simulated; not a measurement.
{"formula": "Zr4GaAsN2", "space_group": "P-6m2", "property": "plasma frequency and Fermi velocity", "method": {"name": "r²SCAN", "program": "The DFT code and BoltzTraP2 26.3.1", "known_error": "In our tests on 28 metals, its plasma frequencies missed the measured ones by 13% in the median and were mostly too high, most of all in the magnets Fe and FeSn, at 1.7 and 2.6 times the measured."}, "notes": ["BoltzTraP2 interpolated the bands from 300 irreducible k-points. The sums over the Fermi surface are at 300 K, without spin–orbit coupling. The plasma frequency is Drude's, unscreened. All electrons are taken to have one mean free path λ, which isn't calculated. Correlations that make electrons heavier are left out."], "structure": {"cell": {"a": 3.36, "c": 13.105}, "sites": [["Zr", "2g", 0, 0, 0.3554], ["Zr", "2h", "1/3", "2/3", 0.1672], ["Ga", "1a", 0, 0, 0], ["As", "1d", "1/3", "2/3", 0.5], ["N", "2i", "2/3", "1/3", 0.2594]], "relaxed_in": "r²SCAN", "starting_structure": "a calculated one from the Open Quantum Materials Database"}, "values": {"plasma_frequency_eV": 3.14, "rms_fermi_velocity_1e5_m_per_s": 4.06, "resistivity_times_mean_free_path_1e-16_ohm_m2": 21.5, "lowest_plasma_frequency_eV": 2.21, "highest_plasma_frequency_eV": 3.52, "resistivity_times_mean_free_path_along_best_axis_1e-16_ohm_m2": 17.7, "resistivity_times_mean_free_path_along_worst_axis_1e-16_ohm_m2": 37.1}, "ground_state": {"method": "r²SCAN", "program": "dft", "energy_above_hull_meV_per_atom": 112, "magnetic_order": "none"}, "notes_on_the_results": {"notes": ["The plasma frequency is 3.52 eV in the ab plane and 2.21 along c, with a root mean square of 3.14. On their own k-mesh, these sums have 0.37 states per eV and atom at the Fermi level.", "The resistivity times λ is 17.7 × 10⁻¹⁶ Ω m² in the ab plane and 37.1 along c, with a harmonic mean of 21.5."]}, "run_times": {"this_property": ["r²SCAN single point with band energies, 2 runs (8 atoms, 432 k-points): 21 s (bands at 72 k-points) and 27 s (bands at 126 k-points) on 4 vCPUs (AMD EPYC).", "r²SCAN single point with band energies, 3 runs (8 atoms, 432 k-points): from 10 s (bands at 300 k-points) to 16 s (bands at 320 k-points) on 16 vCPUs (AMD EPYC), summing to 40 s.", "BoltzTraP2, band interpolation and Boltzmann transport, 3 runs (8 atoms, 8 bands): from 4 s (126 irreducible k-points) to 9 s (300 irreducible k-points) on 4 vCPUs (AMD EPYC), summing to 20 s.", "Together these used 15 vCPU-minutes."]}}